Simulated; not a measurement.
{"formula": "Ba2PdTeO6", "space_group": "C2/m", "property": "electric field gradients and quadrupole couplings", "method": {"name": "r²SCAN", "program": "dft", "known_error": "In our tests on 74 crystals, none a known magnet or with a U, 83 quadrupole couplings lay typically 10% from the measured ones, but small ones can be far off, and in four salts with nearly degenerate d orbitals Fe's Mössbauer splittings were mostly 1.6 to 3 times too large."}, "notes": ["The gradients are for atoms at rest. Vzz is the tensor's principal value of largest size. A coupling is the size of eQVzz/h, for the isotope's tabulated quadrupole moment Q (Stone, IAEA, INDC(NDS)-0833, 2021). A site's number counts its element's sites in the structure's order.", "Spin–orbit coupling is left out, which can move the gradients at and beside Te. In our tests it moved some heavy elements' by next to nothing, and Bi's in Bi₂Se₃ by over half.", "The gradients are those of the magnetic state, whose order, uneven filling of the orbitals or slight distortion can give a site a gradient or an asymmetry that the structure's symmetry forbids. Where it makes a site's atoms differ, the largest is given. An NQR line leaves out the hyperfine field of that order, which would split it.", "The remaining notes are on the crystal's structure and ground state.", "r²SCAN can choose the wrong magnetic order, or give one to a crystal that really has none."], "caution": "Some of these results are doubtful; see the notes after them.", "values": {"sites": {"Ba1": {"Vzz_1e21_V_per_m2": 5.66, "asymmetry": 0.66, "isotope": "137Ba", "quadrupole_coupling_size_MHz": 32.3, "highest_NQR_line_MHz": 17.3}, "Ba2": {"Vzz_1e21_V_per_m2": -6.0, "asymmetry": 0.95, "isotope": "137Ba", "quadrupole_coupling_size_MHz": 34.3, "highest_NQR_line_MHz": 19.5}, "Pd": {"Vzz_1e21_V_per_m2": null}, "Te1": {"Vzz_1e21_V_per_m2": 1.67, "asymmetry": 0.01}, "Te2": {"Vzz_1e21_V_per_m2": -2.34, "asymmetry": 0.19}, "O1": {"Vzz_1e21_V_per_m2": 13.7, "asymmetry": 0.05, "Vzz_axis": "towards a neighbouring Te", "isotope": "17O", "quadrupole_coupling_size_MHz": 8.48, "highest_NQR_line_MHz": 2.54}, "O2": {"Vzz_1e21_V_per_m2": 8.65, "asymmetry": 0.8, "Vzz_axis": "towards a neighbouring Te", "isotope": "17O", "quadrupole_coupling_size_MHz": 5.35, "highest_NQR_line_MHz": 1.46}, "O3": {"Vzz_1e21_V_per_m2": 12.4, "asymmetry": 0.25, "Vzz_axis": "towards a neighbouring Te", "isotope": "17O", "quadrupole_coupling_size_MHz": 7.65, "highest_NQR_line_MHz": 2.27}, "O4": {"Vzz_1e21_V_per_m2": 8.38, "asymmetry": 0.84, "Vzz_axis": "towards a neighbouring Te", "isotope": "17O", "quadrupole_coupling_size_MHz": 5.19, "highest_NQR_line_MHz": 1.41}}}, "structure": {"cell": {"a": 10.289, "b": 5.895, "c": 10.599, "beta": 111.39}, "sites": [["Ba", "4i", 0.1272, 0, 0.3828], ["Ba", "4i", 0.2729, 0, 0.8452], ["Pd", "4i", 0.4143, 0, 0.214], ["Te", "2a", 0, 0, 0], ["Te", "2d", 0, 0.5, 0.5], ["O", "4i", 0.2023, 0, 0.0623], ["O", "4i", 0.3803, 0, 0.6043], ["O", "8j", 0.0088, 0.2274, 0.135], ["O", "8j", 0.1148, 0.2702, 0.6219]], "relaxed_in": "r²SCAN", "starting_structure": "a calculated one from the Alexandria database"}, "ground_state": {"method": "r²SCAN", "program": "dft", "energy_above_hull_meV_per_atom": 62, "magnetic_order": "antiferromagnetic"}, "notes_on_the_results": {"notes": ["In 10²¹ V/m², Vzz comes out as +1.51 (asymmetry 0.20) at Pd. That isn't given as a value, since it's what is left of large parts that cancel, on which our codes have disagreed.", "By Löwdin's projections, O1's p orbital along the axis of Vzz holds 1.47 electrons, and the two across it 1.80 each on average; O2's p orbital along the axis of Vzz holds 1.51 electrons, and the two across it 1.74 each on average; O3's p orbital along the axis of Vzz holds 1.48 electrons, and the two across it 1.78 each on average. These counts move charge from anions to cations, so they compare only between sites with like neighbours, and to about 0.03 electron. In our tests such counts followed large changes of a gradient, but not always those of about 10%.", "Where the asymmetry is near 1, Vzz's sign and axis say little.", "The remaining notes are on the crystal's structure and ground state.", "The crystal's relaxation began in space group R-3m with 20 atoms in the primitive cell, and didn't keep that symmetry.", "Without a U, the gap in r²SCAN of a compound with moments on an open d shell can be several times too narrow."]}, "run_times": {"this_property": ["r²SCAN single point with electric field gradients (40 atoms, 80 k-points, spin-polarised): 83 s on 16 vCPUs (AMD EPYC).", "r²SCAN single point (40 atoms, 80 k-points, spin-polarised): 1.7 min on 16 vCPUs (AMD EPYC).", "Together these used 49 vCPU-minutes."]}}